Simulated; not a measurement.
{"formula": "K3PaTa2O9", "space_group": "P-3m1", "property": "electric field gradients and quadrupole couplings", "method": {"name": "r²SCAN", "program": "dft", "known_error": "In our tests on 74 crystals, 83 quadrupole couplings of various elements lay typically 10% from the measured ones, and within 25% four times in five, though small ones can be far off."}, "notes": ["The gradients are for atoms at rest. Vzz is the tensor's principal value of largest size. A coupling is the size of eQVzz/h, for the isotope's tabulated quadrupole moment Q (Stone, IAEA, INDC(NDS)-0833, 2021). A site's number counts its element's sites in the structure's order. The gradients are calculated with harder PAW data than usual, which can change the gradients at elements other than Pa by about a tenth.", "Spin–orbit coupling is left out, which can move the gradients at and beside Pa and Ta. In our tests it moved some heavy elements' by next to nothing, and Bi's in Bi₂Se₃ by over half.", "The remaining notes are on the crystal's structure and ground state.", "Few compounds of Pa have been made, so a missing competing phase is likelier than usual.", "Where empty 5f levels set the gap, that in r²SCAN can be far narrower than a hybrid functional's, and we haven't tested it against measurement.", "With spin–orbit coupling a gap in r²SCAN is usually too narrow, so it needn't be nearer the real one than the gap without."], "values": {"sites": {"K1": {"Vzz_1e21_V_per_m2": 0.47, "asymmetry": 0.0, "isotope": "39K", "quadrupole_coupling_size_MHz": 0.687, "highest_NQR_line_MHz": 0.344}, "K2": {"Vzz_1e21_V_per_m2": -0.142, "asymmetry": 0.0, "isotope": "39K", "quadrupole_coupling_size_MHz": 0.207, "highest_NQR_line_MHz": 0.103}, "Pa": {"Vzz_1e21_V_per_m2": -11.2, "asymmetry": 0.0, "Vzz_axis": "along c"}, "Ta": {"Vzz_1e21_V_per_m2": 1.69, "asymmetry": 0.0, "isotope": "181Ta", "quadrupole_coupling_size_MHz": 130, "highest_NQR_line_MHz": 27.8}, "O1": {"Vzz_1e21_V_per_m2": 2.13, "asymmetry": 0.07, "isotope": "17O", "quadrupole_coupling_size_MHz": 1.32, "highest_NQR_line_MHz": 0.395}, "O2": {"Vzz_1e21_V_per_m2": 1.21, "asymmetry": 0.07, "isotope": "17O", "quadrupole_coupling_size_MHz": 0.746, "highest_NQR_line_MHz": 0.224}}}, "structure": {"cell": {"a": 5.807, "c": 7.142}, "sites": [["K", "1a", 0, 0, 0], ["K", "2d", "1/3", "2/3", 0.3303], ["Pa", "1b", 0, 0, 0.5], ["Ta", "2d", "1/3", "2/3", 0.8443], ["O", "3e", 0.5, 0, 0], ["O", "6i", 0.1744, 0.8256, 0.6794]], "relaxed_in": "r²SCAN", "starting_structure": "a calculated one from the Alexandria database"}, "ground_state": {"method": "r²SCAN", "program": "dft", "energy_above_hull_meV_per_atom": 11, "magnetic_order": "none"}, "run_times": {"this_property": ["r²SCAN single point with electric field gradients (15 atoms, 243 k-points, 800 eV cutoff): 39 s on 4 vCPUs (Intel Xeon)."]}}